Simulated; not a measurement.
{"formula": "PtTeSe4", "space_group": "C2/m", "property": "doping limits", "method": {"name": "r²SCAN+rVV10 supercells of the charged native defects, at one k-point, corrected for their size, and set against HSE06's band edges", "program": "VASP 6.6.1, with our DFT code for the band edges and the permittivity, and pydefect 0.10.1 for the correction", "known_error": "Where two crystals' limits differed by 0.75 eV or more, the one with the lower value had reached the higher measured carrier density in 26 of 26 p-type pairs, mostly against three oxides, and 36 of 47 n-type ones, and in wide gaps the limits can be too hopeful by 0.7 eV or more."}, "notes": ["A limit is the Fermi level at which the first of these native defects costs nothing, and says nothing of whether a dopant dissolves or is shallow.", "The remaining notes are on the crystal's structure and ground state.", "Without spin–orbit coupling, a narrow gap in r²SCAN+rVV10 of a compound of Sb, Te, Hg or Tl can be too wide as well as too narrow."], "values": {"host_band_gap_eV": 0.43, "p_type_limit_above_valence_band_eV": -0.36, "n_type_limit_below_conduction_band_eV": null, "growth_for_these_limits": "the best for each doping"}, "structure": {"cell": {"a": 12.075, "b": 3.797, "c": 6.588, "beta": 101.02}, "sites": [["Pt", "2a", 0, 0, 0], ["Te", "2d", 0, 0.5, 0.5], ["Se", "4i", 0.1329, 0, 0.3474], ["Se", "4i", 0.3791, 0, 0.0923]], "relaxed_in": "r²SCAN+rVV10", "starting_structure": "a calculated one from the Open Quantum Materials Database"}, "ground_state": {"method": "r²SCAN+rVV10", "program": "our DFT code", "energy_above_hull_meV_per_atom": 63, "magnetic_order": "none"}, "notes_on_the_results": {"notes": ["The limits are from vacancies of Pt, Te and Se; interstitial Pt, Te and Se; the antisites Se on Pt, Te on Pt, Pt on Se and Pt on Te. Net charges are in brackets, with any spin. With its electrons paired, each is taken at its usual charges, or, if it has none, at growing charges of both signs, up to one that is too great for it, and beyond 4 only as far as its ions' full charges lead. Unpaired electrons are tried where one of those states has a level for them. A listed state needn't be the defect's stable one anywhere in the gap, and at a high charge may include carriers that the host traps beside it. The supercell has 48 atoms, and its images lie 10.1 Å apart. There, at one mean-value k-point, away from Γ, VASP relaxed 50 defect structures with PBEsol, and then, with r²SCAN+rVV10, each defect's best at each charge that it held. A relaxation stops, often at its first step in the second functional, once it is predicted to gain under 4 meV more in the first or 8 meV in the second, and that gain is counted. One that runs out of steps may have up to 50 meV left. The size correction (after Kumagai and Oba) uses a static permittivity of 13 to 63 by axis, from our DFT code's perturbation theory with r²SCAN. That functional gives this crystal a direct gap of only 0.40 eV, so the permittivity is a rough one, from a coarse k-mesh that avoids the points of high symmetry.", "Aligned by the mean electrostatic potential, HSE06's valence-band top lies 0.12 eV below r²SCAN+rVV10's, and its conduction-band bottom 0.20 eV above r²SCAN+rVV10's, whose gap is 0.11 eV with the supercell's settings. These values leave out spin–orbit coupling, which widens the ground state's gap by 0.02 eV. The chemical potentials are bounded by the crystal's competing phases, calculated in our DFT code with r²SCAN+rVV10 at 0 K. Any lower form of its own formula is ignored. These energies put the crystal 63 meV per atom above its competing phases of other formulas, so it is taken as level with them, which narrows the chemical potentials' range or fixes them. No growth is in equilibrium with so unstable a crystal. Its own atoms' chemical potentials are on average 0.06 eV higher than those that are used, and one element's may be many times that, which could shift a limit either way.", "p-type limit: −0.36 eV, counted from the valence-band top into the gap, and so inside the band. Only with the Fermi level there would interstitial Te (4+) cost nothing. This is with chemical potentials, counted from the elements at 0 K, of −1.33 eV for Pt, −0.04 eV for Te and 0.00 eV for Se, in equilibrium with elemental Se, solid PtSe₂ from the Materials Project and solid TeSe₂ from the Materials Project.", "In that growth, with the Fermi level at the valence-band top, the formation energies, in the order in which the donors would pin it, are 1.44 eV for interstitial Te (4+) and 1.88 eV for interstitial Pt (2+). Interstitial Te (4+) has 6 Se at 2.67 to 2.89 Å.", "n-type limit: not settled, since the whole cell rearranged around one form of Pt on Se (4−), which might pin first. The structures that did settle put it at −0.05 eV or more, counted from the conduction-band bottom into the gap. Only with the Fermi level at that value would the Pt vacancy (4−) cost nothing. This is with chemical potentials, counted from the elements at 0 K, of −1.29 eV for Pt, 0.00 eV for Te and −0.02 eV for Se, in equilibrium with elemental Te, solid PtSe₂ from the Materials Project and solid TeSe₂ from the Materials Project.", "In that growth, with the Fermi level at the conduction-band bottom, the formation energies, in the order in which the acceptors would pin it, are 0.21 eV for the Pt vacancy (4−), 0.46 eV for the Pt vacancy (3−, spin 1/2), 0.76 eV for Pt on Se (4−), 0.54 eV for interstitial Se (2−), 1.25 eV for the Te vacancy (4−), 0.81 eV for the Se vacancy (2−), 1.23 eV for the Te vacancy (3−, spin 1/2), 0.82 eV for the Te vacancy (2−), 0.78 eV for the Se vacancy (−, spin 1/2), 1.71 eV for Pt on Se (2−) and 1.33 eV for the Te vacancy (−, spin 1/2). Where a defect costs more at a greater charge, by these energies it never takes that charge with the Fermi level in the gap. For a lower form of Pt on Se (2−) there is only a rough estimate from PBEsol, by which it would pin the Fermi level later. Around the Pt vacancy (4−), its 6 nearest Se (at first 2.54 Å away) move by 0.1 to 0.4 Å outwards.", "The Se vacancy (2+), the Se vacancy (+), interstitial Te (6+), interstitial Te (5+), interstitial Pt (4+), interstitial Pt (3+), Se on Pt (2+), Se on Pt (+), Te on Pt (2+), Te on Pt (+), Pt on Se (2+) and Pt on Se (+) are left out, since each doesn't hold that charge here, and takes electrons from the valence band or from distant atoms. Se on Pt (2−), Se on Pt (−), Pt on Te (2−) and Pt on Te (−) are left out, since each doesn't hold that charge here, and gives electrons to the conduction band or to distant atoms. Whether a defect holds a charge was tested only in PBEsol or r²SCAN, so a state that is left out might be held with the Fermi level between r²SCAN's band edge and HSE06's. The p-type limit lies beyond r²SCAN's own band edge, so such a state could pin the Fermi level sooner. A hole or an electron in a wide orbital that is made of a band's own states is taken to move with that band's edge from r²SCAN to HSE06. The formation energies above include that change, which is 0.39 eV for the Se vacancy (2−), 0.20 eV for the Se vacancy (−, spin 1/2), 0.39 eV for the Te vacancy (4−), 0.20 eV for the Te vacancy (3−, spin 1/2) and 0.12 eV for the Te vacancy (−, spin 1/2).", "The remaining notes are on the crystal's structure and ground state.", "The crystal's relaxation began in space group P-1 with 6 atoms in the primitive cell, and ended within 0.03 Å of the higher symmetry of space group C2/m."]}, "run_times": {"this_property": ["Our DFT code, r²SCAN single point, 2 runs (6 atoms): 6 s (72 k-points) and 15 s (288 k-points) on 4 vCPUs (AMD EPYC).", "Our DFT code, r²SCAN single point with band energies (6 atoms, 160 k-points, bands at 390 k-points): 10 s on 16 vCPUs (AMD EPYC).", "Our DFT code, r²SCAN single point with band energies, 2 runs (6 atoms, 160 k-points): 14 s (bands at 91 k-points) and 14 s (bands at 90 k-points) on 4 vCPUs (AMD EPYC).", "Our DFT code, HSE06 single point with band energies, 3 runs (6 atoms, 112 k-points): from 3.0 min (bands at 9 k-points) to 4.0 min (bands at 14 k-points) on 16 vCPUs (AMD EPYC), summing to 10 min.", "Our DFT code, HSE06 single point (6 atoms, 112 k-points): 87 s on 16 vCPUs (AMD EPYC).", "Our DFT code, r²SCAN single point with band energies (6 atoms, 128 k-points, bands at 4 k-points): 10 s on 4 vCPUs (AMD EPYC).", "Our DFT code, r²SCAN DFPT permittivity and Born charges with their ground state (6 atoms, 72 k-points): 91 s on 16 vCPUs (AMD EPYC).", "Our DFT code, r²SCAN DFPT Γ-point phonons with their ground state (6 atoms, 72 k-points): 4.5 min on 16 vCPUs (AMD EPYC).", "pydefect, finite-size charge corrections, 63 runs: 2 to 4 s each on 4 vCPUs, summing to 2.5 min.", "Its runs, timed or not, include those on the perfect crystal, and any on an element, but not those behind its hull of competing phases."]}}